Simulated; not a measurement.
{"formula": "YZrP", "space_group": "I4/mmm", "property": "magnetic ground state among collinear orders", "method": {"name": "r²SCAN", "program": "dft", "known_error": "On metals with no moment on V to Ni or in an f shell in our tests, it told rightly whether a magnet has a net moment or is an antiferromagnet in 4 of 7, gave moments to 7 of 18 that have no magnetic order, and made weak magnets' moments several times too large. Its competing phases and elements may have used any of our builds. Put on one zero, their energies agreed within 0.13 meV per atom in nine of ten, but about one magnetic run in fifty ended in another state."}, "notes": ["The moments are spins alone, and a site's is that within a sphere whose radius is about 0.4 of its atom's shortest bond."], "caution": "Some of these results are doubtful; see the notes after them.", "structure": {"cell": {"a": 4.011, "c": 15.608}, "sites": [["Y", "4e", 0, 0, 0.1787], ["Zr", "4c", 0, 0.5, 0], ["P", "4e", 0, 0, 0.3707]], "relaxed_in": "r²SCAN", "starting_structure": "a calculated one from the Alexandria database"}, "values": {"magnetic_order": "ferromagnetic", "kind_of_order_is_decided_in_this_method": false, "net_moment_μB_per_formula_unit": 0.45, "magnetisation_T": 0.083, "site_moments_μB": {"Y": 0.14, "Zr": 0.04}, "spin_polarisation_at_fermi_level_percent": -25, "list_of_orders": [{"order": "parallel spins", "energy_meV_per_magnetic_atom": 0}, {"order": "spins opposed in all of the Y–Y pairs at 5.58 Å", "energy_meV_per_magnetic_atom": 2.6}, {"order": "no moments", "energy_meV_per_magnetic_atom": 19.4}]}, "ground_state": {"method": "r²SCAN", "program": "dft", "energy_above_hull_meV_per_atom": 73}, "notes_on_the_results": {"notes": ["By their coarse meshes of k-points, the list's energies can be several meV off.", "The polarisation is averaged over about 0.1 eV, and is negative since it favours the minority spin.", "The magnetic order is undecided, since the lowest states are too close to rank with confidence. One of them has opposed spins and no net moment, and the values are for another. DFT often gives a metal weak moments that the real one lacks, so this one's may not be real.", "This is the lowest state found from nine collinear starts. The list's distances and energies, per Y, are from rougher runs with fewer k-points, on the structure relaxed from parallel spins. With the full k-points, and relaxed only where that promised a gain, the best other state lies 2.5 meV per Y higher."]}}